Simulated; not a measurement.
{"formula": "Mg4Au2Ga5", "space_group": "P2/m", "property": "optical response and colour of a metal", "method": {"name": "r²SCAN", "program": "dft", "known_error": "In our tests on 21 metals, its reflectance near 633 nm missed the measured one by 4 percentage points in the median, but by 19 to 28 in copper, TiN and AuAl₂, and in an earlier test by 38 in VN."}, "notes": ["The spectrum is that of independent particles, without local fields or spin–orbit coupling. The free electrons' damping isn't calculated, but taken as 0.1 eV. The transitions between bands are smeared by 0.1 eV, and their lifetimes, which would smooth peaks and dips, are left out.", "A reflectance is a flat surface's at normal incidence, and the colour is that of its mirror reflection in daylight. They and ε are means over polarisations. The film is free-standing and has that mean ε, and the sunlight is AM1.5G. The sphere is far smaller than the wavelength, and a value for a range is a mean over photon energy.", "The lowest plasmon is taken as the first energy at which ε₁ rises through zero with an ε₂ under 2, or under 5 if that zero is sharp. The strongest peak of energy loss can lie far higher. Over 8 eV ε₁ often grazes zero, so the plasmon can be many eV wide, and another zero could have counted. Its energy hasn't been tested against measurement."], "values": {"unscreened_plasma_energy_of_free_electrons_eV": 6.42, "least_unscreened_plasma_energy_over_polarisations_eV": 5.5, "polarisation_of_plasmon_and_onset": "in the direction in which the crystal conducts best", "lowest_plasmon_eV": 11.81, "interband_onset_eV": null, "reflectance_percent": {"450 nm": 75, "550 nm": 77, "633 nm": 80, "650 nm": 81}, "permittivity_at_633_nm": {"ε1": -25, "ε2": 20}, "interband_ε2": {"0.5 eV": 155, "0.75 eV": 87, "1 eV": 66, "1.25 eV": 48, "1.5 eV": 33, "2 eV": 19, "3 eV": 10, "5 eV": 2.9}, "plasmonic_quality_−ε1/ε2_at_633_nm": 1.2, "colour_CIELAB": {"L*": 91, "a*": 1, "b*": 2, "C*": 2}, "sunlight_absorbed_by_an_opaque_piece_percent": 19, "daylight_through_a_10_nm_film_percent": 17, "width_of_hyperbolic_range_eV": 0.0, "absorption_of_a_small_sphere_in_water_um2_per_um3": {"400 to 700 nm": 10, "700 to 1350 nm": 1.6}, "mean_interband_ε2_from_800_to_2500_nm": 71}, "structure": {"cell": {"a": 6.878, "b": 3.218, "c": 9.12, "beta": 94.54}, "sites": [["Mg", "2m", 0.2372, 0, 0.5526], ["Mg", "2m", 0.3264, 0, 0.1115], ["Au", "2n", 0.4294, 0.5, 0.3514], ["Ga", "1b", 0, 0.5, 0], ["Ga", "2n", 0.0479, 0.5, 0.2992], ["Ga", "2n", 0.3095, 0.5, 0.8422]], "relaxed_in": "r²SCAN", "starting_structure": "a calculated one from the Alexandria database"}, "ground_state": {"method": "r²SCAN", "program": "dft", "energy_above_hull_meV_per_atom": 54, "magnetic_order": "none"}, "notes_on_the_results": {"notes": ["The free electrons' plasma energy is 6.42 eV (7.6 along b, 6.0 at 16° from a and 5.5 at 11° from c). The plasmon is given for light polarised in the direction in which the crystal conducts best. With the transitions between bands, the lowest plasmon lies at 11.81 eV, where that polarisation's ε₁ rises through zero and ε₂, with the free electrons' part, is 0.82.", "For light polarised in the direction in which the crystal conducts best, the ε₂ of the transitions between bands is already over 1 at 0.3 eV, the lowest energy that is looked at, so no onset is given. A clear window, in which it stays under 1 just above the plasmon, is looked for only where the plasmon lies under 5 eV.", "At 633 nm, by axis, ε is −33 + 30i at 25° from a, −23 + 8.8i along b and −17 + 22i at 30° from c. Depending on the polarisation, the reflectance runs from 73 to 87%, a contrast of 14 points.", "The absorption of a small sphere of it in water has no strong, clear peak between 0.5 and 5 eV, but rises to 131 μm² per μm³ by 5 eV. The sphere's plasmon needs ε₁ near −3.5 and a small ε₂."]}, "run_times": {"this_property": ["r²SCAN single point with independent-particle optics (11 atoms, 280 k-points, 140-point k-mesh for the optics, 134 bands, k·p interpolation between the k-points): 51 s on 16 vCPUs (AMD EPYC)."]}}